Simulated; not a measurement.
{"formula": "MgTa2Ir3Sb3", "space_group": "Cc", "property": "spin–orbit splittings at the band edges", "method": {"name": "r²SCAN with spin–orbit coupling", "program": "dft", "known_error": "In our tests on 11 semiconductors with no atom heavier than tellurium, r²SCAN's split-off energies were typically 5% under the measured ones (in Carrier and Wei, arXiv:cond-mat/0403409), while its gaps are usually too narrow, and its spin splittings have had only one test against measurement (Sakano et al., arXiv:1205.3005)."}, "notes": ["The bands, and so the gap, were made self-consistent with spin–orbit coupling, with no atom moved.", "Coordinates of k are in the reciprocal axes of the conventional cell."], "caution": "The crystal's structure or ground state is in some doubt; see the notes after the results.", "values": {"r²SCAN_gap_without_the_coupling_eV": 1.08, "r²SCAN_gap_with_the_coupling_eV": 0.96, "valence_top_at": "near k = (0.56, 0.02, −0.02)", "conduction_bottom_at": "zone-boundary point k = (0, 1, 0)", "valence_spin_splitting_meV": 93, "conduction_spin_splitting_meV": 0, "conduction_spin_splitting_coefficient_α_eV_Å": 0.14}, "structure": {"cell": {"a": 7.608, "b": 13.17, "c": 7.614, "beta": 109.51}, "sites": [["Mg", "4a", 0, 0.0856, 0], ["Ta", "4a", 0.0027, 0.2517, 0.5052], ["Ta", "4a", 0.0048, 0.4168, 0.0051], ["Ir", "4a", 0.3644, 0.4065, 0.1145], ["Ir", "4a", 0.3721, 0.2402, 0.6373], ["Ir", "4a", 0.3969, 0.0833, 0.1368], ["Sb", "4a", 0.2417, 0.0774, 0.7565], ["Sb", "4a", 0.2508, 0.2468, 0.2578], ["Sb", "4a", 0.2662, 0.4198, 0.7488]], "relaxed_in": "r²SCAN", "starting_structure": "a calculated one from the Open Quantum Materials Database"}, "ground_state": {"method": "r²SCAN", "program": "dft", "energy_above_hull_meV_per_atom": 0, "magnetic_order": "none"}, "notes_on_the_results": {"notes": ["Without the coupling, neither edge is a threefold level that lies clear of the other bands, so no split-off energy is given.", "Spins at the valence edge: the band's two branches lie 93 meV apart. The edge is a valley away from the k-points at which time reversal makes them meet, so it has no linear coefficient. Of such points the band comes nearest to the edge at Γ, 60 meV lower, near which its branches part by 2αk, with α of 0.20 eV Å roughly across [2 0 1] and next to nothing along it.", "Spins at the conduction edge: the band's two branches lie within 1 meV of each other. Near the zone-boundary point k = (0, 1, 0) they part by 2αk, with a linear coefficient α of 0.14 eV Å along [0 1 0], 0.09 roughly along [1 0 0], and next to nothing at right angles to both. The spins circle round the point at right angles to k, in Rashba's pattern. Their component along any one axis makes up at most 70% of their squared length, with each direction of k weighted by its splitting squared. Rashba's pattern makes up 95% of the spins' squared length, with the same weights.", "The remaining notes are on the crystal's structure and ground state.", "Without spin–orbit coupling, a narrow gap in r²SCAN of a compound of Sb, Te, Hg or Tl can be too wide as well as too narrow."]}, "run_times": {"this_property": ["r²SCAN+SOC single point with band energies (18 atoms, 3×3×3 k-mesh, with a search for the band edges over many further k-points): 1.7 min on 16 vCPUs (AMD EPYC)."]}}